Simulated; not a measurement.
{"formula": "Ge3N4", "space_group": "Fd-3m", "property": "relaxed structure and ground state", "method": {"name": "PBE0", "program": "dft", "in_general": "The crystal is relaxed with density functional theory in a plane-wave PAW code, using PBE0, a hybrid functional with a quarter of exact exchange, with spin. DFT starts from a learned potential's guess (PET-MAD or PET-OMat) where that lies near the starting structure, and from the starting structure too where the guess goes far. A few collinear magnetic orders are tried wherever a moment survives, and the relaxation keeps the starting symmetry unless such an order lowers it. All this is at 0 K, for perfectly ordered crystals, without zero-point energy, spin–orbit coupling, a Hubbard U or long-range dispersion forces. Here r²SCAN relaxes each crystal first and searches its magnetic orders. PBE0 then relaxes it again on a coarser k-mesh, and its energy is corrected to the usual mesh by the change that r²SCAN shows between the two. In HSE06, where we tested it, that leaves an error of about 2 meV per atom in an insulator, and up to 20 in a metal. Where both functionals give a crystal no moments and a gap of over 0.15 eV, and r²SCAN shows that the coarser mesh displaces its structure, that is corrected in the same way."}, "structure": {"origin_choice": 2, "cell": {"a": 8.189}, "sites": [["Ge", "8a", 0.125, 0.125, 0.125], ["Ge", "16d", 0.5, 0.5, 0.5], ["N", "32e", 0.258, 0.258, 0.258]], "relaxed_in": "PBE0", "starting_structure": "a calculated one from the Materials Project", "before_relaxation": {"space_group": "Fd-3m", "origin_choice": 2, "cell": {"a": 8.312}, "sites": [["Ge", "8a", 0.125, 0.125, 0.125], ["Ge", "16d", 0.5, 0.5, 0.5], ["N", "32e", 0.2582, 0.2582, 0.2582]]}}, "values": {"volume_Å3_per_atom": 9.81, "density_g_per_cm3": 6.63, "formation_energy_eV_per_atom": 0.026, "band_gap_eV": 4.21, "least_direct_gap_eV": 4.26, "magnetic_order": "none"}, "notes_on_the_results": {"notes": ["Relaxed Ge₃N₄: space group Fd-3m, 14 atoms in the primitive cell, 9.81 Å³ per atom, 6.63 g/cm³", "Neighbours: Ge1 has 4 N at 1.89 Å [GeN₄ tetrahedron]. Ge2 has 6 N at 1.98 Å [GeN₆ octahedron, angles 86 to 94°]. N has 4 Ge (1 at 1.89 and 3 at 1.98 Å). The shortest Ge–Ge distance is 2.90 Å.", "Formation energy: 0.026 eV per atom, from Ge (space group Fd-3m) and N₂ molecules.", "Magnetism: no moments.", "r²SCAN had relaxed the crystal to 9.90 Å³ per atom.", "Band gap (PBE0): 4.21 eV, indirect, from a point near k = (0.55, 0.55, 0) to Γ. The least direct gap is 4.26 eV, at Γ. On this structure r²SCAN's gap is 2.72 eV, and its least direct gap is 2.75 eV. Here k is in the reciprocal axes of the conventional cell."]}, "run_times": {"this_calculation": ["r²SCAN single point, 4 runs (14 atoms): from 3 s (4×4×4 k-mesh) to 8 s (7×7×7 k-mesh) on 4 vCPUs, summing to 26 s.", "r²SCAN relaxation (14 atoms, 4×4×4 k-mesh, 5 steps): 7 s on 4 vCPUs (AMD EPYC).", "PBE0 relaxation (14 atoms, 4×4×4 k-mesh, 4 steps): 37 s on 16 vCPUs (Intel Xeon).", "r²SCAN single point with band energies, 2 runs (14 atoms, 4×4×4 k-mesh): 5 s (bands at 9 k-points) and 6 s (bands at 33 k-points) on 4 vCPUs (AMD EPYC).", "PBE0 single point with band energies (14 atoms, 4×4×4 k-mesh, bands at 1 k-point): 15 s on 16 vCPUs (Intel Xeon).", "Together these used 17 vCPU-minutes."]}}